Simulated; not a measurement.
{"formula": "K2NaPbF8", "space_group": "P2/m", "property": "electric field gradients and quadrupole couplings", "method": {"name": "r²SCAN", "program": "dft", "known_error": "In our tests on 74 crystals, none a known magnet or with a U, 83 quadrupole couplings lay typically 10% from the measured ones, but small ones can be far off, and in four salts with nearly degenerate d orbitals Fe's Mössbauer splittings were mostly 1.6 to 3 times too large."}, "notes": ["The gradients are for atoms at rest. Vzz is the tensor's principal value of largest size. A coupling is the size of eQVzz/h, for the isotope's tabulated quadrupole moment Q (Stone, IAEA, INDC(NDS)-0833, 2021). A site's number counts its element's sites in the structure's order.", "Spin–orbit coupling is left out, which can move the gradients at and beside Pb. In our tests it moved some heavy elements' by next to nothing, and Bi's in Bi₂Se₃ by over half.", "We haven't compared a gradient at Pb with measurement, so the known error doesn't cover it.", "The gradients are those of the magnetic state, whose order, uneven filling of the orbitals or slight distortion can give a site a gradient or an asymmetry that the structure's symmetry forbids. Where it makes a site's atoms differ, the largest is given. An NQR line leaves out the hyperfine field of that order, which would split it.", "The remaining notes are on the crystal's structure and ground state.", "Where the moments lie on non-metals, the gap in r²SCAN can be far narrower than a hybrid functional's.", "r²SCAN can choose the wrong magnetic order, or give one to a crystal that really has none."], "caution": "The crystal's structure or ground state is in some doubt; see the notes after the results.", "structure": {"cell": {"a": 4.466, "b": 7.533, "c": 5.789, "beta": 96.04}, "sites": [["K", "2i", 0, 0.248, 0], ["Na", "1g", 0.5, 0, 0.5], ["Pb", "1h", 0.5, 0.5, 0.5], ["F", "2m", 0.0175, 0, 0.3332], ["F", "2n", 0.0838, 0.5, 0.2984], ["F", "4o", 0.4387, 0.2863, 0.7236]], "relaxed_in": "r²SCAN", "starting_structure": "a calculated one from the Alexandria database"}, "values": {"sites": {"K": {"Vzz_1e21_V_per_m2": -2.56, "asymmetry": 0.35, "isotope": "39K", "quadrupole_coupling_size_MHz": 3.73, "highest_NQR_line_MHz": 1.9}, "Na": {"Vzz_1e21_V_per_m2": -1.26, "asymmetry": 0.76, "Vzz_axis": "towards a neighbouring F", "isotope": "23Na", "quadrupole_coupling_size_MHz": 3.17, "highest_NQR_line_MHz": 1.73}, "Pb": {"Vzz_1e21_V_per_m2": 26.8, "asymmetry": 0.08}, "F1": {"Vzz_1e21_V_per_m2": 26.4, "asymmetry": 0.11}, "F2": {"Vzz_1e21_V_per_m2": 13.9, "asymmetry": 0.03}, "F3": {"Vzz_1e21_V_per_m2": 13.5, "asymmetry": 0.1}}}, "ground_state": {"method": "r²SCAN", "program": "dft", "energy_above_hull_meV_per_atom": 52, "magnetic_order": "ferromagnetic", "kind_of_order_is_decided_in_this_method": false}, "notes_on_the_results": {"notes": ["The remaining notes are on the crystal's structure and ground state.", "The magnetic order is undecided, since the lowest states are too close to rank with confidence.", "The gap depends on the order: in r²SCAN and on the same k-points, another state, with opposed spins and no net moment, has a gap that is 0.08 eV wider."]}, "run_times": {"this_property": ["r²SCAN single point with electric field gradients (12 atoms, 224 k-points, spin-polarised): 22 s on 16 vCPUs (Intel Xeon)."]}}